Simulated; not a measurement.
{"formula": "In4AsP3", "space_group": "Amm2", "property": "point defect", "of": {"defect": "S on P's site", "site": ["P", "4d", 0, 0.2493, 0.6208]}, "method": {"name": "DD-RSH-CAM supercell at one k-point, with the atoms held where r²SCAN+rVV10 left them after a search in PBEsol, and corrected for its size", "program": "VASP 6.6.1, with our DFT code for the band gap and the permittivities, and pydefect 0.10.1 for the correction", "known_error": "Seventeen donors' levels were 0.19 eV from measured ones on average, but the six deeper than 0.1 eV were 0.4 off and the worst 1.7."}, "notes": ["Charges from +3 to −1 were calculated, in a supercell of 48 atoms whose images lie 11.1 Å apart. There, at one mean-value k-point, away from Γ, VASP relaxed 18 defect structures with PBEsol, and then, with r²SCAN+rVV10, the best at each charge that the defect held. A relaxation stops, often at its first step in the second functional, once it is predicted to gain under 4 meV more in the first or 8 meV in the second, and that gain is counted. One that runs out of steps may have up to 50 meV left. The size correction (after Kumagai and Oba) uses a static permittivity of 13.1 to 13.2 by axis. Of two sites it is on the one that is lowest at a charge of +1, by 0.04 eV in PBEsol. Its other charges were started only there, and on another site its levels may differ.", "Only the nearest neighbours are listed, so longer bonds may be left out.", "A shallow level's depth isn't the hybrid's own, since the model takes its mass and permittivity from the study in r²SCAN."], "caution": "The crystal's structure or ground state is in some doubt; see the notes after the results.", "values": {"host_band_gap_eV": 1.14, "stable_charges": [1, 0], "transition_levels": [{"charges": "+1/0", "above_valence_band_eV": 1.14, "below_conduction_band_eV": 0.0, "kind": "shallow donor"}]}, "structure": {"cell": {"a": 4.195, "b": 8.392, "c": 11.87}, "sites": [["In", "2a", 0, 0, 0], ["In", "2a", 0, 0, 0.4955], ["In", "4e", 0.5, 0.2456, 0.2438], ["As", "2b", 0.5, 0, 0.8704], ["P", "2b", 0.5, 0, 0.371], ["P", "4d", 0, 0.2493, 0.6208]], "relaxed_in": "r²SCAN+rVV10", "starting_structure": "a calculated one from the Materials Project"}, "ground_state": {"method": "r²SCAN+rVV10", "program": "our DFT code", "energy_above_hull_meV_per_atom": 4, "magnetic_order": "none"}, "notes_on_the_results": {"notes": ["VASP then ran DD-RSH-CAM on two of the defect's structures and on the perfect cell, with the atoms held. Those are the states that were stable in r²SCAN or might become so, and the hybrid hasn't tested any other charge. The valence-band top is the perfect cell's highest level, moved by r²SCAN's step from its k-point to the true top, and the gap of 1.1 eV is DD-RSH-CAM's by our DFT code. DD-RSH-CAM's share of exact exchange falls from 100% at short range to 10% at long range, which is the inverse of the crystal's electronic permittivity, and is half way between at 0.4 Å.", "As the Fermi level rises through the gap, the defect's charge goes from +1 to 0. (+1/0) is shallow: no deeper state of its electron was found, and a hydrogen-like model with a calculated band mass of 0.083 free-electron masses binds it by under 0.01 eV. No negative state was found to be stable in the gap.", "Counting from the valence-band top, the study from r²SCAN+rVV10's energies, in HSE06's gap of 1.1 eV, has (+1/0) shallow, under 0.01 eV from the conduction-band bottom by a hydrogen-like model.", "At a charge of +1, it has 4 In at 2.62 to 2.65 Å, where P had 4 In at 2.56 Å.", "The remaining notes are on the crystal's structure and ground state.", "At its size, the gap in r²SCAN+rVV10 is typically 20 to 40% too narrow, by our tests, and can be under half the real one."]}, "run_times": {"this_property": ["Our DFT code, r²SCAN DFPT permittivity and Born charges with their ground state (8 atoms, 225 k-points, further k-points of its own for the field's response): 65 s on 16 vCPUs (AMD EPYC).", "Our DFT code, RPA@r²SCAN dielectric matrix at one q-point with its ground state (8 atoms, 2 k-points, 872 empty bands, 150 eV screening cutoff): 15 s on 16 vCPUs (AMD EPYC).", "Our DFT code, DD-RSH-CAM single point (8 atoms, 105 k-points): 93 s on 16 vCPUs (AMD EPYC).", "Our DFT code, DD-RSH-CAM's screened stand-in single point with band energies (8 atoms, 105 k-points, bands at 1 k-point): 2.0 min on 16 vCPUs (AMD EPYC).", "Our DFT code, r²SCAN single point, 2 runs (8 atoms): 9 s (54 k-points) and 14 s (225 k-points) on 4 vCPUs (AMD EPYC).", "Our DFT code, r²SCAN single point with band energies (8 atoms, 120 k-points, bands at 124 k-points): 11 s on 16 vCPUs (AMD EPYC).", "Our DFT code, r²SCAN single point with band energies, 2 runs (8 atoms, bands at 4 k-points): 7 s (96 k-points) and 10 s (120 k-points) on 4 vCPUs (AMD EPYC).", "Our DFT code, HSE06 single point with band energies (8 atoms, 105 k-points, bands at 1 k-point): 61 s on 16 vCPUs (AMD EPYC).", "Our DFT code, r²SCAN DFPT Γ-point phonons, permittivity and Born charges with their ground state (8 atoms, 225 k-points, further k-points of its own for the field's response): 78 s on 16 vCPUs (AMD EPYC).", "pydefect, finite-size charge corrections, 19 runs: 2 to 3 s each on 4 vCPUs (AMD EPYC), summing to 52 s.", "Its runs, timed or not, include those on the perfect crystal, and the semilocal search for the defect's structures."]}}